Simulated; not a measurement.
{"formula": "Sr2NiTeO6", "space_group": "I4/m", "property": "magnetic ordering temperature, exchange couplings and magnons", "method": {"name": "r²SCAN+U (U = 2.4 eV on Ni) fit to collinear orders' energies, with a classical Monte Carlo", "program": "The DFT code and UppASD 6.0.2", "known_error": "On oxides and fluorides with a U it was mostly too low, and came within a quarter of the measured ordering temperature for 7 of 9 in our first test but only 1 of 11 in a second, where it gave 0.1 to 2 times the measured one, and it was far too high for a ferromagnetic iodide."}, "notes": ["The couplings are from the energies of collinear orders, with the relaxed crystal held. 14 runs were made, in cells of up to 40 atoms. The k-meshes have 16 to 36 points.", "The magnons are from linear spin-wave theory without anisotropy.", "The Curie–Weiss temperature is much rougher than an ordering temperature, and can have the wrong sign where couplings compete.", "A coupling's neighbours are the number of such pairs that an atom of its first site has, on average.", "With the same couplings, quantum spins S would have mean-field and Curie–Weiss temperatures (S + 1)/S times as large as these classical ones.", "With a U the couplings and magnons may still be too strong. Classical spins order too low, which can hide that in the temperature.", "The values leave out spin–orbit coupling.", "The remaining notes are on the crystal's structure and ground state.", "In our tests on oxides of divalent Mn or Ni, the gap in r²SCAN with a U was mostly too narrow, by up to 1.8 eV.", "r²SCAN+U can choose the wrong magnetic order, or give one to a crystal that really has none."], "caution": "Some of these results are doubtful; see the notes after them.", "values": {"neel_temperature_K": 40, "mean_field_temperature_K": 59, "curie_weiss_temperature_K": -105, "model_keeps_the_order": true, "magnon_bandwidth_meV": 22, "fastest_magnon_speed_km_per_s": 13, "slowest_magnon_speed_km_per_s": 6.1, "mean_spins_with_what_they_induce_μB": {"Ni": 2.0}, "chief_couplings": [{"pair": "Ni–Ni", "distance_Å": 5.56, "neighbours": 4, "spins": "parallel", "J_meV": -1.74}, {"pair": "Ni–Ni", "distance_Å": 5.62, "neighbours": 8, "spins": "opposed", "J_meV": -2.66}, {"pair": "Ni–Ni", "distance_Å": 7.86, "neighbours": 4, "spins": "parallel", "J_meV": 0.16}, {"pair": "Ni–Ni", "distance_Å": 8.03, "neighbours": 2, "spins": "parallel", "J_meV": 0.18}]}, "measured": ["Measured on Sr2NiTeO6 (phase not stated): Curie-Weiss temperature -210 K (nanostructure, nanocrystalline sample, magnetic susceptibility).", "Measured on Sr2NiTeO6 (monoclinic double perovskite, C2/m): Néel temperature 35 K (powder)."], "structure": {"cell": {"a": 5.559, "c": 8.035}, "sites": [["Sr", "4d", 0, 0.5, 0.25], ["Ni", "2a", 0, 0, 0], ["Te", "2b", 0, 0, 0.5], ["O", "4e", 0, 0, 0.2603], ["O", "8h", 0.2179, 0.3005, 0]], "relaxed_in": "r²SCAN+U (U = 2.4 eV on Ni)", "starting_structure": "a calculated one from the Materials Project"}, "ground_state": {"method": "r²SCAN+U", "program": "dft", "energy_above_hull_meV_per_atom": 0, "magnetic_order": "antiferromagnetic"}, "notes_on_the_results": {"notes": ["They are fitted to E = −Σ J e·e over pairs of unit vectors, so a positive J favours parallel spins. There are 4 couplings, out to 8.0 Å, which take in those of longer bonds. The fit misses the energies by 0.09 meV per spin, where those energies span 21 meV per spin.", "All of one atom's couplings add up to: Ni +15.3 meV. In such a sum each counts as positive where it favours this order. In the model, parallel spins lie 21 meV per spin above this order, with the structure held.", "In the model this order is stable against every small turn, so no spiral, canting or other order lies lower.", "Couplings that oppose this order cancel 31% of those that favour it. The Monte Carlo's figure is sensitive to errors in that share."]}, "run_times": {"this_property": ["r²SCAN+U single point, 8 runs (spin-polarised): from 15 s (20 atoms, 36 k-points) to 24 s (40 atoms, 16 k-points) on 4 vCPUs (AMD EPYC), summing to 2.6 min.", "r²SCAN+U single point, 6 runs (spin-polarised): from 8 s (20 atoms, 32 k-points) to 17 s (40 atoms, 16 k-points) on 16 vCPUs, summing to 74 s.", "UppASD, classical Heisenberg Monte Carlo temperature scan with the model's ground state and spin waves (2 spins and 18 couplings per cell, supercells of some thousands of spins): 25 s on 16 vCPUs (Intel Xeon).", "Together these used 37 vCPU-minutes."]}}